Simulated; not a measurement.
{"formula": "LaNi3Ga2", "space_group": "P6/mmm", "property": "orbital make-up of the electronic states", "method": {"name": "r²SCAN, with Löwdin's projections of the states", "program": "our DFT code", "known_error": "In our tests on 61 crystals, our DFT code and VASP agreed within 0.05 eV on a centre and 1 point on a share nine times in ten, but another choice of orbitals often changes a share by 10 to 60% of itself, and typically moves a centre by 0.1 eV, or by 0.3 for an early metal's d and 0.7 for a metal's p."}, "notes": ["Our DFT code projects the states on free atoms' orbitals, made orthogonal by Löwdin's method, and our own script averages over energy, so counts and shares are approximate.", "A shell's centre is the mean energy of the middle 80% of its filled states, over all its element's atoms, and its marks are the means around their 10% and 90% points. Its count includes its share of the bonds, so a formally empty shell has one too.", "Energies are from the Fermi level, and states are counted down to −12 eV, or −17 for La 5d, Ga 4s and Ga 4p. A shell may have gaps between its marks, so its centre is a mean and needn't be a level. Weight in a distant band can pull a mark far out, and the centre too.", "Densities of states are of both spins, and are converged to about 5%, except beside narrow peaks and in dips. Those at the Fermi level are averaged over about 0.1 eV, so beside a steep edge they take in its tail.", "The rest of the states lies in shells that aren't named, such as most elements' outer s, or in no orbital, as between the atoms. Most metals' empty p shells aren't projected on, so their neighbours' counts and shares take in part of that weight.", "The d shell of La is wide enough to take in part of the neighbours' states, so its weight in the filled states and at the Fermi level can be too high.", "The f shell of La is empty in the free atom, so its count is mixed in from other states, and its weight in the filled states and at the Fermi level depends much on the projection."], "caution": "The crystal's structure or ground state is in some doubt; see the notes after the results.", "values": {"filled_shells": {"La 5d": {"electrons_per_atom": 2.4, "centre_eV": -2.89, "lower_mark_eV": -7.3, "upper_mark_eV": -0.4}, "La 4f": {"electrons_per_atom": 0.2, "centre_eV": -2.03, "lower_mark_eV": -4.5, "upper_mark_eV": -0.5}, "Ni 3d": {"electrons_per_atom": 8.8, "centre_eV": -2.1, "lower_mark_eV": -3.3, "upper_mark_eV": -1.2}, "Ga 4s": {"electrons_per_atom": 1.2, "centre_eV": -7.14, "lower_mark_eV": -9.1, "upper_mark_eV": -3.1}, "Ga 4p": {"electrons_per_atom": 2.3, "centre_eV": -3.41, "lower_mark_eV": -6.7, "upper_mark_eV": -0.9}}, "states_at_the_fermi_level_per_eV_per_atom": 0.54, "mean_states_per_eV_per_atom_in_ranges_from_the_fermi_level": {"−1.5 to 0 eV": 0.84, "−0.3 to 0 eV": 0.45, "0 to 0.3 eV": 0.82, "0 to 1.5 eV": 0.61}, "shares_at_the_fermi_level_percent": {"Ni 3d": 45, "La 5d": 23, "Ga 4p": 16, "Ga 4s": 2, "La 4f": 2, "the rest": 12}, "states_at_the_fermi_level_per_eV_per_atom_of_its_element": {"La 5d": 0.74, "La 4f": 0.052, "Ni 3d": 0.48, "Ga 4s": 0.04, "Ga 4p": 0.26}}, "structure": {"cell": {"a": 5.34, "c": 3.783}, "sites": [["La", "1a", 0, 0, 0], ["Ni", "3g", 0.5, 0, 0.5], ["Ga", "2c", "1/3", "2/3", 0]], "relaxed_in": "r²SCAN", "starting_structure": "a calculated one from the Open Quantum Materials Database"}, "ground_state": {"method": "r²SCAN", "program": "our DFT code", "energy_above_hull_meV_per_atom": 13, "magnetic_order": "none"}, "notes_on_the_results": {"notes": ["Within 1.5 eV of the Fermi level the density of states, per eV and atom and averaged over about 0.1 eV, is highest (3.29) at the lower end of that range. Within 1.5 eV of the Fermi level it is lowest (0.26) at +1.25 eV.", "The remaining notes are on the crystal's structure and ground state.", "Another structure of this formula, one built by analogy with a form of TbNi₃Ga₂, in space group P6/mmm too but with its atoms arranged differently, lies 6 meV per atom below the crystal."]}, "run_times": {"this_property": ["Our DFT code, r²SCAN single point with density of states (6 atoms, 576 k-points, 3,332-point k-mesh for the density of states): 46 s on 4 vCPUs (Intel Xeon)."]}}